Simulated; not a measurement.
{"formula": "Sc2CoAl4Ge2", "space_group": "I4/mmm", "property": "surface energy and work function", "of": {"face": "(0 0 1)", "termination": "Sc, with Ge at 0.28 Å beneath it as cut"}, "method": {"name": "r²SCAN on a slab", "program": "dft", "known_error": "In our r²SCAN tests, work functions were 0.2 eV too low on average and up to 0.7 (37 faces of 16 crystals), and five elements' mean surface energies within 21% of measurement; compounds' are untested."}, "notes": ["The surface stress is rough: in our test on one face of a metal, it went from 0.8 to 1.9 N/m with the mesh and the thickness.", "The cut breaks 12.4 Sc–Ge (2.75 Å) bonds per nm², for the two new faces together.", "The slab is bare and stoichiometric. A learned potential (PET-OMat) chose its cut and starting positions, from which r²SCAN relaxed it. A reconstruction may have been missed, and no other thickness was tried."], "structure": {"cell": {"a": 4.014, "c": 18.774}, "sites": [["Sc", "4e", 0, 0, 0.1841], ["Co", "2a", 0, 0, 0], ["Al", "8g", 0, 0.5, 0.0683], ["Ge", "4e", 0, 0, 0.3306]], "relaxed_in": "r²SCAN", "starting_structure": "a calculated one, made by putting other elements into a structure from the Materials Project or the Crystallography Open Database and relaxing it with the learned potential PET-OMat", "slab": {"atoms": 18, "thickness_A": 18.8, "surface_cell": {"a": 4.01, "b": 4.01, "gamma": 90.0}}}, "values": {"surface_energy_J_per_m2": 1.02, "work_function_eV": 3.23, "tensile_surface_stress_averaged_over_directions_N_per_m": 0.5, "outer_atoms_move_out_from_slab_middle_A": {"Sc": -0.15}}, "ground_state": {"method": "r²SCAN", "program": "dft", "energy_above_hull_meV_per_atom": 0, "magnetic_order": "none"}, "run_times": {"this_property": ["The learned potential PET-OMat, first guess at the structure, which DFT may not use (9 atoms): 8 s on 4 vCPUs (AMD EPYC).", "The learned potential PET-OMat, screening and relaxations of candidate slabs, 3 runs (at most 112 atoms): from 44 s (1 face) to 3.6 min (13 faces) on 16 vCPUs (AMD EPYC), summing to 5.2 min.", "r²SCAN relaxation in a fixed cell, 3 runs (cell with vacuum): from 10 s (18 atoms, 81 k-points, 4 steps) to 53 s (36 atoms, 36 k-points, 5 steps) on 16 vCPUs, summing to 1.7 min.", "r²SCAN single point, 3 runs (cell with vacuum): from 15 s (18 atoms, 196 k-points) to 60 s (36 atoms, 70 k-points) on 16 vCPUs (AMD EPYC), summing to 1.9 min.", "r²SCAN single point, 3 runs (9 atoms): from 43 s (1,372 k-points) to 86 s (1,400 k-points) on 4 vCPUs (AMD EPYC), summing to 3.6 min.", "Together these used 2.6 vCPU-hours.", "These runs were for 3 cuts of its faces together."]}}